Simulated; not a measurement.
{"formula": "SbO(AsO4)", "space_group": "P2_12_12_1", "property": "point defect", "of": {"defect": "Si on Sb's site"}, "method": {"name": "DD-RSH-CAM supercell at one k-point, with the atoms held where r²SCAN left them after a search in PBEsol, and corrected for its size", "program": "VASP 6.6.1, with our DFT code for the band gap and the permittivities, and pydefect 0.10.1 for the correction", "known_error": "Four deep acceptors' levels were 0.4 to 1.2 eV deeper than measured."}, "notes": ["Charges from +1 to −1 were calculated, in a supercell of 56 atoms whose images lie 9.8 Å apart. There, at one mean-value k-point, away from Γ, VASP relaxed ten defect structures with PBEsol, and then, with r²SCAN, the best at each charge that the defect held. A relaxation stops, often at its first step in the second functional, once it is predicted to gain under 4 meV more in the first or 8 meV in the second, and that gain is counted. One that runs out of steps may have up to 50 meV left. The size correction (after Kumagai and Oba) uses a static permittivity of 6.5 to 8.4 by axis.", "VASP then ran DD-RSH-CAM on three of the defect's structures and on the perfect cell, with the atoms held. Those are the states that were stable in r²SCAN or might become so, and the hybrid hasn't tested any other charge. The valence-band top is the perfect cell's highest level, moved by r²SCAN's step from its k-point to the true top, and the gap of 6.3 eV is DD-RSH-CAM's by our DFT code. These values leave out spin–orbit coupling, which hardly changes the ground state's gap. DD-RSH-CAM's share of exact exchange falls from 100% at short range to 32% at long range, which is the inverse of the crystal's electronic permittivity, and is half way between at 0.4 Å.", "This Si has no valence electron left to give once the defect's charge is −1, so at +1 the further holes are on the host's atoms. Only the nearest neighbours are listed, so longer bonds may be left out.", "The remaining notes are on the crystal's structure and ground state.", "The gap in r²SCAN is typically 20 to 30% too narrow, by our tests."], "caution": "Some of these results are doubtful; see the notes after them.", "structure": {"cell": {"a": 4.923, "b": 8.789, "c": 9.215}, "sites": [["Sb", "4a", 0.1171, 0.152, 0.3972], ["As", "4a", 0.1069, 0.5291, 0.7879], ["O", "4a", 0.0503, 0.5011, 0.9675], ["O", "4a", 0.0797, 0.8243, 0.0283], ["O", "4a", 0.1778, 0.6123, 0.2454], ["O", "4a", 0.1869, 0.0201, 0.8061], ["O", "4a", 0.2226, 0.706, 0.7494]], "relaxed_in": "r²SCAN", "starting_structure": "a calculated one from the Materials Project"}, "values": {"host_band_gap_eV": 6.3, "stable_charges": [1, 0, -1], "transition_levels": [{"charges": "+1/0", "above_valence_band_eV": 2.51, "below_conduction_band_eV": 3.79}, {"charges": "0/-1", "above_valence_band_eV": 3.2, "below_conduction_band_eV": 3.11}]}, "ground_state": {"method": "r²SCAN", "program": "our DFT code", "energy_above_hull_meV_per_atom": 0, "magnetic_order": "none"}, "notes_on_the_results": {"notes": ["As the Fermi level rises through the gap, the defect's charge goes from +1 to 0, then −1. (+1/0) lies 2.51 eV above the valence-band top and 3.79 eV below the conduction-band bottom. (0/−1) lies 3.20 eV above the valence-band top and 3.11 eV below the conduction-band bottom.", "Counting from the valence-band top, the study from r²SCAN's energies, in HSE06's gap of 4.0 eV, has (+1/0) at 0.96 eV; (0/−1) at 1.79 eV. That puts (+1/0) 3.01 eV and (0/−1) 2.17 eV below HSE06's conduction-band bottom.", "At a charge of −1, it has 6 O at 1.73 to 1.85 Å, where Sb had 6 O at 1.92 to 2.01 Å. At a charge of 0, with one unpaired electron and 90% of the atoms' spin on two O, it has 6 O at 1.75 to 1.82 Å, where Sb had 6 O at 1.92 to 2.01 Å. At a charge of +1, it has 6 O at 1.69 to 1.85 Å, where Sb had 6 O at 1.92 to 2.01 Å, and one O atom has moved 1.0 Å off its site, and two O have formed a bond of 1.54 Å.", "At a charge of +1, DD-RSH-CAM leaves a force of 1.4 eV/Å, net of any in the perfect cell, on an atom, so that state might gain up to some tenths of an eV by relaxing.", "In the study in r²SCAN, the last hole at a charge of +1 is bound hardly more deeply, if at all, than one that traps itself in the perfect crystal, which gains 0.86 eV with its self-interaction avoided. So it may belong or pass to the host, and that charge may not be stable. In our tests on nine oxides of Zn, Cd or main-group metals, DD-RSH-CAM's gap was always wider than the measured one, by 0.7 eV on average. So this gap may be too wide, and levels may lie nearer one edge or both than is given.", "The remaining notes are on the crystal's structure and ground state.", "Only estimates put some other structures of this formula higher, so one may still be lower. They rest partly on a stored DFT result in our DFT code's r²SCAN+rVV10, shifted by a fit to the scale of our DFT code's r²SCAN, and partly on a structure that a learned potential relaxed, and DFT didn't."]}, "run_times": {"this_property": ["Our DFT code, r²SCAN DFPT permittivity and Born charges with their ground state (28 atoms, 54 k-points, further k-points of its own for the field's response): 41 s on 16 vCPUs (AMD EPYC).", "Our DFT code, RPA@r²SCAN dielectric matrix at one q-point with its ground state (28 atoms, 2 k-points, 1,663 empty bands, 150 eV screening cutoff): 51 s on 16 vCPUs (AMD EPYC).", "Our DFT code, DD-RSH-CAM single point (28 atoms, 45 k-points): 4.1 min on 16 vCPUs (AMD EPYC).", "Our DFT code, DD-RSH-CAM's screened stand-in single point with band energies (28 atoms, 45 k-points, bands at 1 k-point): 4.3 min on 16 vCPUs (AMD EPYC).", "Our DFT code, r²SCAN single point (28 atoms, 24 k-points): 16 s on 4 vCPUs (AMD EPYC).", "Our DFT code, HSE06 single point with band energies (28 atoms, 45 k-points, bands at 1 k-point): 3.5 min on 16 vCPUs (AMD EPYC).", "Our DFT code, r²SCAN single point with band energies (28 atoms, 54 k-points, bands at 4 k-points): 37 s on 4 vCPUs (AMD EPYC).", "Our DFT code, r²SCAN DFPT Γ-point phonons, permittivity and Born charges with their ground state (28 atoms, 54 k-points, further k-points of its own for the field's response): 2.5 min on 16 vCPUs (AMD EPYC).", "pydefect, finite-size charge corrections, 11 runs: 2 to 3 s each on 4 vCPUs (AMD EPYC), summing to 31 s.", "Its runs, timed or not, include those on the perfect crystal, and the semilocal search for the defect's structures."]}}